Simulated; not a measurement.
{"formula": "Ca8Rh", "space_group": "Fm-3m", "property": "magnetic moments under pressure", "method": {"name": "r²SCAN, from cells of slightly less and more volume with the shape and atoms relaxed, at 0 K", "program": "dft", "known_error": "In our tests of r²SCAN on three strongly magnetic metals, the net moment's fall with pressure was within 12% of the measured one in two of them, but three times too small in YFe₂, and in 29 crystals whose d ln m/d ln V was 1 or more, another meta-GGA found no magnetic order in half, and typically differed by a factor of two in the rest."}, "caution": "Some of these results are doubtful; see the notes after them.", "structure": {"cell": {"a": 11.211}, "sites": [["Ca", "8c", 0.25, 0.25, 0.25], ["Ca", "24e", 0.2456, 0, 0], ["Rh", "4a", 0, 0, 0]], "relaxed_in": "r²SCAN", "starting_structure": "a guess, made by putting other elements into another crystal's structure, and relaxing or resizing it with learned potentials"}, "values": {"log_moment_slope_with_log_volume": -2.7, "hydrostatic_bulk_modulus_GPa": 19.0}, "ground_state": {"method": "r²SCAN", "program": "dft", "energy_above_hull_meV_per_atom": 8, "magnetic_order": "ferromagnetic", "kind_of_order_is_decided_in_this_method": false}, "notes_on_the_results": {"notes": ["With 2% less and more volume (steps of 0.02 in ln V), and the shape and atoms relaxed, in the same magnetic order, the pressure changes by +0.39 and −0.37 GPa, which is a bulk modulus of 19.0 GPa.", "The integral of the spin density's size, which is 0.15 μB per atom, changes by +5.08% when squeezed and by −5.72% when stretched, so d ln m/d ln V is −2.70. The net moment changes by +0.063 and −0.070 μB per formula unit.", "Its elastic constants didn't settle whether the structure is mechanically stable, and these results are for it with its symmetry kept.", "The remaining notes are on the crystal's structure and ground state.", "DFT often gives a metal weak moments that the real one lacks, so this one's may not be real."]}, "run_times": {"this_property": ["r²SCAN relaxation in a fixed cell, 3 runs (9 atoms, 7×7×7 k-mesh, spin-polarised): from 16 s (2 steps) to 55 s (3 steps) on 16 vCPUs (Intel Xeon), summing to 1.9 min."]}}